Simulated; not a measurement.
{"formula": "Sr2Pd2Zn", "space_group": "Immm", "property": "optical response and colour of a metal", "method": {"name": "r²SCAN", "program": "dft", "known_error": "In our tests on 21 metals, its reflectance near 633 nm missed the measured one by 4 percentage points in the median, but by 19 to 28 in copper, TiN and AuAl₂, and in an earlier test by 38 in VN."}, "notes": ["The spectrum is that of independent particles, without local fields or spin–orbit coupling. The free electrons' damping isn't calculated, but taken as 0.1 eV. The transitions between bands are smeared by 0.1 eV, and their lifetimes, which would smooth peaks and dips, are left out.", "A reflectance is a flat surface's at normal incidence, and the colour is that of its mirror reflection in daylight. They and ε are means over polarisations. The film is free-standing and has that mean ε, and the sunlight is AM1.5G. The sphere is far smaller than the wavelength, and a value for a range is a mean over photon energy. The dip is the lowest clear local minimum from 390 to 750 nm, and its place is only rough.", "The lowest plasmon is taken as the first energy at which ε₁ rises through zero with an ε₂ under 2, or under 5 if that zero is sharp. The strongest peak of energy loss can lie far higher."], "structure": {"cell": {"a": 4.371, "b": 5.875, "c": 9.349}, "sites": [["Sr", "4i", 0, 0, 0.3048], ["Pd", "4g", 0, 0.2461, 0], ["Zn", "2b", 0, 0.5, 0.5]], "relaxed_in": "r²SCAN", "starting_structure": "a calculated one, made by putting other elements into a structure from the Materials Project or the Crystallography Open Database and relaxing it with the learned potential PET-OMat"}, "values": {"unscreened_plasma_energy_of_free_electrons_eV": 4.67, "least_unscreened_plasma_energy_over_polarisations_eV": 3.88, "polarisation_of_plasmon_and_onset": "along a", "lowest_plasmon_eV": 7.15, "interband_onset_eV": null, "reflectance_percent": {"450 nm": 42, "550 nm": 50, "633 nm": 49, "650 nm": 51}, "permittivity_at_633_nm": {"ε1": -3.1, "ε2": 8.5}, "dip_in_reflectance": {"wavelength_nm": 600, "reflectance_percent": 46}, "interband_ε2": {"0.5 eV": 27, "0.75 eV": 29, "1 eV": 27, "1.25 eV": 19, "1.5 eV": 12, "2 eV": 8.4, "3 eV": 6.1, "5 eV": 3.8}, "plasmonic_quality_−ε1/ε2_at_633_nm": 0.37, "colour_CIELAB": {"L*": 75, "a*": -5, "b*": 6, "C*": 8}, "sunlight_absorbed_by_an_opaque_piece_percent": 42, "daylight_through_a_10_nm_film_percent": 42, "width_of_hyperbolic_range_eV": 0.0, "absorption_of_a_small_sphere_in_water_um2_per_um3": {"400 to 700 nm": 30, "700 to 1350 nm": 8.2}, "mean_interband_ε2_from_800_to_2500_nm": 23}, "ground_state": {"method": "r²SCAN", "program": "dft", "energy_above_hull_meV_per_atom": 0, "magnetic_order": "none"}, "notes_on_the_results": {"notes": ["The free electrons' plasma energy is 4.67 eV (5.5 along a, 4.5 along b and 3.9 along c). The plasmon is given for light polarised along a, where the crystal conducts best. With the transitions between bands, the lowest plasmon lies at 7.15 eV, where that polarisation's ε₁ rises through zero and ε₂, with the free electrons' part, is 1.4. By axis, the lowest plasmons are: 7.15 eV along a, 6.26 eV along b and 7.54 eV (a zero at 1.75 eV is too damped) along c.", "For light polarised along a, the ε₂ of the transitions between bands is already over 1 at 0.3 eV, the lowest energy that is looked at, so no onset is given. A clear window, in which it stays under 1 just above the plasmon, is looked for only where the plasmon lies under 5 eV.", "At 633 nm, by axis, ε is −4.7 + 7.0i along a, −5.6 + 11i along b and 1.0 + 7.3i along c. Depending on the polarisation, it reflects 55% along a, 57% along b and 34% along c, a contrast of 23 points.", "The absorption of a small sphere of it in water has no strong, clear peak between 0.5 and 5 eV, but rises to 105 μm² per μm³ by 5 eV. The sphere's plasmon needs ε₁ near −3.5 and a small ε₂.", "From 1.75 eV to 4.34 eV, ε₁ is negative for one polarisation and positive for another, and that is the widest of several such stretches. But to count as hyperbolic it has to be larger in size than ε₂ in both, and no such range is 0.05 eV wide. Within that stretch it comes nearest at 3.67 eV, where ε is −1.5 + 6.2i along a, −3.4 + 5.5i along b and 4.2 + 6.8i along c."]}, "run_times": {"this_property": ["r²SCAN single point with independent-particle optics (5 atoms, 576 k-points, 54 empty bands): 22 min on 4 vCPUs (AMD EPYC)."]}}